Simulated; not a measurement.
{"formula": "TiSnO4", "space_group": "I4_1md", "property": "point defect", "of": {"defect": "Al on Ti's site"}, "method": {"name": "r²SCAN supercell at one k-point, searched from several starting structures in PBEsol, relaxed in VASP, given its energies by single points in our DFT code, corrected for its size, and set against HSE06's band edges", "program": "VASP 6.6.1 for the supercells' structures, with our DFT code for their energies, our DFT code for the band edges and the permittivity, and pydefect 0.10.1 for the correction", "known_error": "Twenty-four acceptors' levels were 0.26 eV from measured ones on average, and mostly too deep, and localised holes were up to 0.8 eV too deep; formation energies were 0.5 eV off for Schottky and Frenkel pairs, nearly all in halides, and a like calculation of neutral oxygen vacancies was 0.8 eV off. All those tests but the oxygen vacancies' had VASP's energies for the supercells, and not our DFT code's. The cells weren't relaxed again in our DFT code, which would usually change the energies only slightly. A capture's relaxation and emission peak are more sensitive to that."}, "notes": ["Charges from +1 to −1 were calculated, in a supercell of 96 atoms whose images lie 11.2 Å apart. There, at one mean-value k-point, away from Γ, VASP relaxed nine defect structures with PBEsol, and then, with r²SCAN, the best at each charge that the defect held. A relaxation stops, often at its first step in the second functional, once it is predicted to gain under 4 meV more in the first or 8 meV in the second, and that gain is counted. One that runs out of steps may have up to 50 meV left. The size correction (after Kumagai and Oba) uses a static permittivity of 26 to 137 by axis.", "Only the nearest neighbours are listed, so longer bonds may be left out. In such a compound of Ti, HSE06's gap may be too wide as well as too narrow, and the levels' depths err with it. The edges' error also passes into the formation energies of charged states, and of those with a shallow or localised carrier.", "The remaining notes are on the crystal's structure and ground state.", "The gap in r²SCAN is typically 20 to 30% too narrow, by our tests."], "caution": "Some of these results are doubtful; see the notes after them.", "values": {"host_band_gap_eV": 3.44, "stable_charges": null, "transition_levels": [{"charges": "0/-1", "above_valence_band_eV": null, "below_conduction_band_eV": null}], "formation_energy_with_fermi_level_at_valence_band_top_eV": {"+1": null, "0": 1.7, "-1": 2.26}, "formation_energy_with_fermi_level_in_mid_gap_eV": 0.54, "growth_for_these_energies": {"favours_the_defect": "most", "chemical_potentials_from_elements_at_0_K_eV": {"Al": -6.62, "Ti": -7.78}, "in_equilibrium_with": ["the phases into which the crystal would decompose, in its place", "O₂ gas at 1000 K and 1 bar", "solid TiO₂ from the Materials Project", "solid Al₂O₃ from the Materials Project"]}, "unpaired_electrons": {"0": 1, "-1": 0}, "capture_of_a_carrier": {"charge_before": 0, "captures": "electron", "zero_phonon_line_eV": 2.88, "relaxation_energy_eV": 1.11, "mean_phonon_energy_meV": 59, "huang_rhys_factor": 18.7, "classical_barrier_to_nonradiative_capture_eV": 0.71, "emission_peak_if_radiative_eV": 1.77, "emission_width_at_300_K_eV": 0.67}}, "structure": {"cell": {"a": 6.618, "c": 6.177}, "sites": [["Ti", "4a", 0, 0, 0], ["Sn", "4a", 0, 0, 0.4978], ["O", "8b", 0, 0.1932, 0.7589], ["O", "8b", 0, 0.1965, 0.2363]], "relaxed_in": "r²SCAN", "starting_structure": "a calculated one from the Alexandria database"}, "ground_state": {"method": "r²SCAN", "program": "our DFT code", "energy_above_hull_meV_per_atom": 49, "magnetic_order": "none"}, "notes_on_the_results": {"notes": ["Aligned by the mean electrostatic potential, HSE06's valence-band top lies 0.75 eV below r²SCAN's, and its conduction-band bottom 0.50 eV above r²SCAN's, whose gap is 2.18 eV with the supercell's settings. These values leave out spin–orbit coupling, which hardly changes the ground state's gap. Unless it is said below, a deep level stays put while those edges move, so its depth changes by that edge's shift.", "The formation energies and levels are from single points in our DFT code with r²SCAN, at the same k-point, on the structures that VASP relaxed: the perfect cell's and the defect's at charges of +1 and −1, and also as the trapped hole distorts it. The elements' energies are our DFT code's too, as the chemical potentials are. The structures, the spins, the orbitals that decide which states count and the relaxation that follows a capture are VASP's. So are r²SCAN's own gap and band edges above, and the energy by which the perfect crystal traps a carrier, which therefore compares only roughly with the energies here.", "At the level (0/−1) the hole is localised on a single O (one with 1 Al, 1 Sn and 1 Ti neighbours). Its energy is taken from the orbital that it empties, in the distorted cell with that orbital filled, since r²SCAN would spread it out, and moves with the valence-band top from r²SCAN to HSE06. It isn't known whether the defect can turn positive, since no starting structure put a second hole into the first one's distortion.", "At a charge of −1, it has 6 O at 1.91 to 1.98 Å, where Ti had 6 O at 1.95 to 2.01 Å. At a charge of 0 the defect has the localised hole. 77% of its orbital is on one O. The O's bond to Ti, of 1.93 Å, lengthens by 0.31 Å, its bond to Al, of 1.95 Å, lengthens by 0.02 Å, and its bond to Sn, of 2.06 Å, lengthens by 0.07 Å.", "At a charge of +1 it or the atoms near it can rearrange, but the best such structure that was found didn't come out stable: it has 6 O at 1.80 to 1.99 Å, where Ti had 6 O at 1.95 to 2.01 Å, and lies 0.3 Å off the site.", "These energies put the crystal 49 meV per atom above its competing phases of other formulas, so it is taken as level with them, which narrows the chemical potentials' range or fixes them.", "At a charge of 0 the defect can capture an electron from the conduction-band bottom, which frees 2.88 eV. The atoms then move, by 2.5 amu^½ Å in mass-weighted distance, and give 1.11 eV to phonons, so the emission peaks at 1.77 eV. Of that relaxation, 0.33 eV is the correction for the cell's size, mostly for the ions' polarisation beyond it. The motion and its forces are only those within the cell. By the forces that set off that motion, the phonons' mean energy is 59 meV, and so the Huang–Rhys factor is 19. That makes the band 0.60 eV wide at half its height in the cold, and 0.67 eV at 300 K. The two states' parabolas cross 0.71 eV up, which is the classical barrier to capture without light. Any error in HSE06's gap passes into these energies. Stiff modes rule the phonons' mean energy, so the Huang–Rhys factor is a lower bound. In our tests in GaN, this method's emission peaks were 0.15 to 0.9 eV too low.", "By this method a hole also traps itself in the perfect crystal, by 0.21 eV, so no more than the rest of its depth binds it to the defect.", "O₂ is taken as no richer than at 1000 K and 1 bar, and all else is at 0 K. With the Fermi level less than 1.17 eV below the conduction-band bottom its energy is below zero, so it would form until it had pushed the Fermi level back.", "With two or more holes, this defect may have a lower structure than the search found, since two O atoms can then bond, and not every pair was tried. So the values that this is likeliest to change aren't given, and the others are for the structures that were found.", "The remaining notes are on the crystal's structure and ground state.", "Another structure of this formula, one from the Materials Project in space group Cmmm, lies 24 meV per atom below the crystal."]}, "run_times": {"this_property": ["Our DFT code, r²SCAN single point, 5 runs: from 8 s (12 atoms, 4×4×4 k-mesh) to 3.5 min (96 atoms, 1 k-point, charged cell) on 4 vCPUs, summing to 8.0 min.", "Our DFT code, HSE06 single point (12 atoms, 4×4×4 k-mesh): 14 s on 16 vCPUs (AMD EPYC).", "Our DFT code, r²SCAN single point with band energies, 2 runs (12 atoms, 5×5×5 k-mesh): 9 s (bands at 4 k-points) and 31 s (bands at 18 k-points) on 4 vCPUs.", "Our DFT code, r²SCAN DFPT Γ-point phonons, permittivity and Born charges with their ground state (12 atoms, 5×5×5 k-mesh, further k-points of its own for the field's response): 26 s on 16 vCPUs (AMD EPYC).", "Our DFT code, r²SCAN DFPT Γ-point phonons with their ground state (12 atoms, 8×8×8 k-mesh): 53 s on 16 vCPUs (AMD EPYC).", "pydefect, finite-size charge corrections, 17 runs: 2 to 3 s each on 4 vCPUs, summing to 40 s.", "Its runs, timed or not, include those on the perfect crystal, and any on an element, but not those behind its hull of competing phases."]}}